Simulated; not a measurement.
{"formula": "MgGaAlSe4", "space_group": "I-4", "property": "electronic permittivity and Born charges", "method": {"name": "HSE06 perturbation theory, with the ions held, on the structure from r²SCAN+rVV10", "program": "dft", "known_error": "In our tests of HSE06 on 19 crystals without moments, the electronic permittivity was typically 2% from the measured one, and at worst 35% too low."}, "notes": ["The indices and the reflectance, at normal incidence, hold well below the gap and above the vibrations, and the polarisability is by Clausius and Mossotti's relation. A single permittivity is a mean over directions, and the single index and the reflectance follow from the mean electronic permittivity. The principal indices are listed lowest first, and the birefringence is their spread.", "Tensors have x along a and y in the plane of a and b, and a Born tensor is that of the atom at its site's listed position, with a row for each direction of the field.", "The structure's stability wasn't tested in HSE06.", "The remaining notes are on the crystal's structure and ground state.", "The gap in r²SCAN+rVV10 is typically 20 to 30% too narrow, by our tests."], "structure": {"cell": {"a": 5.729, "c": 10.701}, "sites": [["Mg", "2a", 0, 0, 0], ["Ga", "2b", 0, 0, 0.5], ["Al", "2c", 0, 0.5, 0.25], ["Se", "8g", 0.2335, 0.2419, 0.636]], "relaxed_in": "r²SCAN+rVV10", "starting_structure": "a calculated one, made by putting other elements into a structure from the Materials Project or the Crystallography Open Database and relaxing it with the learned potential PET-OMat"}, "values": {"electronic_permittivity": 5.38, "refractive_index": 2.32, "principal_refractive_indices": [2.306, 2.306, 2.347], "birefringence": 0.041, "reflectance_below_the_gap": 0.158, "electronic_polarisability_Å3_per_formula_unit": 24.9, "electronic_permittivity_tensor": [[5.32, 0, 0], [0, 5.32, 0], [0, 0, 5.51]], "born_charges_e": [{"site": "Mg", "mean": 2.04, "tensor": [[2.18, -0.25, 0], [0.25, 2.18, 0], [0, 0, 1.76]]}, {"site": "Ga", "mean": 2.62, "tensor": [[2.54, 0.46, 0], [-0.46, 2.54, 0], [0, 0, 2.78]]}, {"site": "Al", "mean": 2.45, "tensor": [[2.32, -0.49, 0], [0.49, 2.32, 0], [0, 0, 2.7]]}, {"site": "Se", "mean": -1.78, "tensor": [[-1.94, -0.23, -0.5], [-0.37, -1.58, 0.3], [-0.54, 0.33, -1.81]]}]}, "ground_state": {"method": "r²SCAN+rVV10", "program": "dft", "energy_above_hull_meV_per_atom": 1, "magnetic_order": "none"}, "run_times": {"this_property": ["HSE06 single point (7 atoms, 3×3×3 k-mesh): 10 s on 16 vCPUs (AMD EPYC).", "HSE06 DFPT permittivity and Born charges with their ground state (7 atoms, 3×3×3 k-mesh, further k-points of its own for the field's response): 60 s on 16 vCPUs (AMD EPYC).", "Together these used 19 vCPU-minutes."]}}